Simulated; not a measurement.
{"formula": "BaGa2As2O7", "space_group": "R32", "property": "spin–orbit splittings at the band edges", "method": {"name": "r²SCAN with spin–orbit coupling", "program": "dft", "known_error": "In our tests on 11 semiconductors with no atom heavier than tellurium, r²SCAN's split-off energies were typically 5% under the measured ones (in Carrier and Wei, arXiv:cond-mat/0403409), while its gaps are usually too narrow, and its spin splittings have had only one test against measurement (Sakano et al., arXiv:1205.3005)."}, "notes": ["The bands, and so the gap, were made self-consistent with spin–orbit coupling, with no atom moved.", "Coordinates of k are in the reciprocal axes of the conventional cell.", "The remaining notes are on the crystal's structure and ground state.", "The gap in r²SCAN is typically 20 to 30% too narrow, by our tests."], "values": {"r²SCAN_gap_without_the_coupling_eV": 4.54, "r²SCAN_gap_with_the_coupling_eV": 4.53, "valence_top_at": "Γ", "conduction_bottom_at": "near k = (0.29, 0.36, 0.89)", "valence_spin_splitting_meV": 0, "valence_spin_splitting_coefficient_α_eV_Å": "under 0.05", "conduction_spin_splitting_meV": 8}, "structure": {"cell": {"a": 5.357, "c": 25.048}, "sites": [["Ba", "3a", 0, 0, 0], ["Ga", "6c", 0, 0, 0.4296], ["As", "6c", 0, 0, 0.2302], ["O", "3b", 0, 0, 0.5], ["O", "18f", 0.019, 0.5953, 0.9336]], "relaxed_in": "r²SCAN", "starting_structure": "a calculated one, made by putting other elements into a structure from the Materials Project or the Crystallography Open Database and relaxing it with the learned potential PET-OMat"}, "ground_state": {"method": "r²SCAN", "program": "dft", "energy_above_hull_meV_per_atom": 0, "magnetic_order": "none"}, "notes_on_the_results": {"notes": ["Without the coupling, neither edge is a threefold level that lies clear of the other bands, so no split-off energy is given.", "Spins at the valence edge: the band's two branches lie within 1 meV of each other. Near Γ they have no splitting that is linear in k, or one with a coefficient under 0.05 eV Å. The fit gives about 0.019, which is too small to be resolved here.", "Spins at the conduction edge: the band's two branches lie 8.1 meV apart. The edge is a valley away from the k-points at which time reversal makes them meet, so it has no linear coefficient."]}, "run_times": {"this_property": ["r²SCAN+SOC single point with band energies (12 atoms, 49 k-points, with a search for the band edges over many further k-points): 29 s on 16 vCPUs (AMD EPYC)."]}}